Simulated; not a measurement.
{"formula": "C14H16N2O8Zn", "space_group": "P-1", "property": "band gap", "method": {"name": "HSE06, without phonons or spin–orbit coupling, but for the values that name the coupling", "program": "dft", "known_error": "In our tests on 150 semiconductors to which it gave 1 to 4 eV, HSE06 missed the measured gap by 0.3 eV on average, and was up to about 1 eV too narrow in ionic ones."}, "notes": ["Coordinates of k are in the reciprocal axes of the conventional cell."], "values": {"band_gap_eV": 2.87, "gap_type": "indirect", "valence_top_at": "Γ", "conduction_bottom_at": "zone-boundary point k = (0.5, 0, 0.5)", "least_direct_gap_eV": 3.06, "least_direct_gap_at": "zone-boundary point k = (0.5, 0, 0)", "band_gap_with_spin_orbit_eV": 2.86}, "structure": {"cell": {"a": 5.315, "b": 7.014, "c": 9.787, "alpha": 88.05, "beta": 84.94, "gamma": 74.6}, "sites": [["N", "2i", 0.1411, 0.3222, 0.8315], ["H", "2i", 0.18, 0.8236, 0.4227], ["H", "2i", 0.2539, 0.0479, 0.4398], ["H", "2i", 0.2321, 0.5271, 0.098], ["H", "2i", 0.3473, 0.3842, 0.327], ["H", "2i", 0.3564, 0.794, 0.8485], ["H", "2i", 0.4363, 0.3058, 0.5163], ["H", "2i", 0.5134, 0.7945, 0.9825], ["H", "2i", 0.5146, 0.1797, 0.7547], ["Zn", "1a", 0, 0, 0], ["C", "2i", 0.0322, 0.4687, 0.57], ["C", "2i", 0.0403, 0.944, 0.6955], ["C", "2i", 0.09, 0.9816, 0.4351], ["C", "2i", 0.0959, 0.5539, 0.1883], ["C", "2i", 0.1528, 0.4797, 0.3169], ["C", "2i", 0.2803, 0.3504, 0.5972], ["C", "2i", 0.331, 0.2786, 0.7273], ["O", "2i", 0.1042, 1.0025, 0.1943], ["O", "2i", 0.1836, 0.2372, 0.9523], ["O", "2i", 0.2728, 0.8404, 0.6887], ["O", "2i", 0.3487, 0.782, 0.9503]], "relaxed_in": "r²SCAN+rVV10", "starting_structure": "a measured one from the Crystallography Open Database"}, "ground_state": {"method": "r²SCAN+rVV10", "program": "dft", "energy_above_hull_meV_per_atom": 235, "band_gap_eV": 2.04, "magnetic_order": "none"}, "notes_on_the_results": {"notes": ["The gap with spin–orbit coupling is HSE06's, less the 0.01 eV that the coupling takes from the gap in r²SCAN on this structure.", "The remaining notes are on the crystal's structure and ground state.", "Its volume ends 6% smaller than in the measured structure from which it began. The calculation leaves out thermal and zero-point expansion."]}, "run_times": {"this_property": ["HSE06 single point with band energies (41 atoms, 30 k-points, bands at 6 k-points): 33 s on 16 vCPUs (AMD EPYC).", "r²SCAN single point, 2 runs (41 atoms): 5 s (30 k-points) and 13 s (126 k-points) on 16 vCPUs (AMD EPYC).", "r²SCAN single point with band energies, 3 runs (41 atoms, 30 k-points): from 9 s (bands at 15 k-points) to 12 s (bands at 115 k-points) on 16 vCPUs (AMD EPYC), summing to 31 s.", "r²SCAN+SOC single point with band energies (41 atoms, 30 k-points, with a search for the band edges over many further k-points): 20 s on 16 vCPUs (AMD EPYC).", "Together these used 27 vCPU-minutes.", "Of these, the runs added for a study of the band edges with spin–orbit coupling (methods run: r²SCAN, r²SCAN+SOC) used 18 vCPU-minutes.", "A calculation may also rest on runs that weren't added for it."]}}